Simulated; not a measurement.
{"formula": "Na2CaZrSi2O7F2", "space_group": "P2_1/c", "property": "point defect", "of": {"defect": "Mg on Na's site", "site": ["Na", "4e", 0.1139, 0.0743, 0.1182]}, "method": {"name": "r²SCAN supercell at one k-point, searched from several starting structures in PBEsol, corrected for its size, and set against HSE06's band edges", "program": "VASP 6.6.1, with our DFT code for the band edges and the permittivity, and pydefect 0.10.1 for the correction"}, "notes": ["Charges from +1 to −1 were calculated, in a supercell of 120 atoms whose images lie 12.4 Å apart. There, at one mean-value k-point, away from Γ, VASP relaxed eleven defect structures with PBEsol, and then, with r²SCAN, the best at each charge that the defect held. A relaxation stops, often at its first step in the second functional, once it is predicted to gain under 4 meV more in the first or 8 meV in the second, and that gain is counted. One that runs out of steps may have up to 50 meV left. The size correction (after Kumagai and Oba) uses a static permittivity of 7.4 to 13.1 by axis. Of two sites it is on the one that is lowest at a charge of +1, by 0.11 eV in PBEsol. Its other charges were started only there, and on another site its levels may differ.", "The remaining notes are on the crystal's structure and ground state.", "The gap in r²SCAN is typically 20 to 30% too narrow, by our tests."], "caution": "Some of these results are doubtful; see the notes after them.", "structure": {"cell": {"a": 7.276, "b": 10.495, "c": 10.018, "beta": 89.93}, "sites": [["Na", "4e", 0.1139, 0.0743, 0.1182], ["Na", "4e", 0.3721, 0.5648, 0.3781], ["Ca", "4e", 0.1278, 0.7017, 0.1076], ["Zr", "4e", 0.3735, 0.197, 0.3892], ["Si", "4e", 0.097, 0.1193, 0.6697], ["Si", "4e", 0.3457, 0.6203, 0.8345], ["O", "4e", 0.1253, 0.6507, 0.8382], ["O", "4e", 0.1343, 0.5194, 0.226], ["O", "4e", 0.1625, 0.143, 0.5156], ["O", "4e", 0.1666, 0.2363, 0.7648], ["O", "4e", 0.381, 0.0245, 0.2861], ["O", "4e", 0.4126, 0.6464, 0.9859], ["O", "4e", 0.4221, 0.7285, 0.7333], ["F", "4e", 0.1331, 0.611, 0.5168], ["F", "4e", 0.3742, 0.1267, 0.9879]], "relaxed_in": "r²SCAN", "starting_structure": "a measured one from the Crystallography Open Database"}, "values": {"host_band_gap_eV": 6.73, "stable_charges": [1, 0], "transition_levels": [{"charges": "+1/0", "above_valence_band_eV": 5.91, "below_conduction_band_eV": 0.83}], "formation_energy_with_fermi_level_at_valence_band_top_eV": {"+1": -4.16, "0": 1.75, "-1": 9.44}, "formation_energy_with_fermi_level_in_mid_gap_eV": -0.79, "growth_for_these_energies": {"favours_the_defect": "most", "chemical_potentials_from_elements_at_0_K_eV": {"Mg": -1.51, "Na": -0.8}, "in_equilibrium_with": ["solid CaF₂ from the Materials Project", "solid NaF from the Materials Project", "solid ZrO₂ from the Materials Project", "solid ZrSi from the Materials Project", "solid ZrSiO₄ from the Materials Project", "solid CaMgSi₂O₆ from the Materials Project"]}, "unpaired_electrons": {"+1": 0, "0": 1}, "capture_of_a_carrier": {"charge_before": 0, "captures": "hole", "zero_phonon_line_eV": 5.91, "relaxation_energy_eV": 1.34, "mean_phonon_energy_meV": 76, "huang_rhys_factor": 17.6, "classical_barrier_to_nonradiative_capture_eV": 3.91, "emission_peak_if_radiative_eV": 4.57, "emission_width_at_300_K_eV": 0.79}}, "ground_state": {"method": "r²SCAN", "program": "our DFT code", "energy_above_hull_meV_per_atom": 0, "magnetic_order": "none"}, "notes_on_the_results": {"notes": ["Aligned by the mean electrostatic potential, HSE06's valence-band top lies 0.81 eV below r²SCAN's, and its conduction-band bottom 0.40 eV above r²SCAN's, whose gap is 5.53 eV with the supercell's settings. Unless it is said below, a deep level stays put while those edges move, so its depth changes by that edge's shift.", "At a charge of +1, it has 3 F at 1.98 to 2.09 Å and 3 O at 2.12 to 2.27 Å, where Na had 3 F at 2.20 to 2.36 Å and 3 O at 2.46 to 2.62 Å. At a charge of 0, with one unpaired electron and 90% of the atoms' spin on one Zr, it has 3 F at 1.99 to 2.10 Å and 3 O at 2.11 to 2.17 Å, where Na had 3 F at 2.20 to 2.36 Å and 3 O at 2.46 to 2.62 Å.", "At a charge of 0 the defect can capture a hole from the valence-band top, which frees 5.91 eV. The atoms then move, by 3.2 amu^½ Å in mass-weighted distance, and give 1.34 eV to phonons, so the emission peaks at 4.57 eV. Of that relaxation, 0.41 eV is the correction for the cell's size, mostly for the ions' polarisation beyond it. The motion and its forces are only those within the cell. By the forces that set off that motion, the phonons' mean energy is 76 meV, and so the Huang–Rhys factor is 18. That makes the band 0.75 eV wide at half its height in the cold, and 0.79 eV at 300 K. The two states' parabolas cross 3.9 eV up, which is the classical barrier to capture without light. Any error in HSE06's gap passes into these energies. Stiff modes rule the phonons' mean energy, so the Huang–Rhys factor is a lower bound. The hole is taken from its band's edge, though by this method it first traps itself in this crystal, by 1.36 eV, which would lower the zero-phonon line by as much. In our tests in GaN, this method's emission peaks were 0.15 to 0.9 eV too low.", "At a charge of −1 the extra electrons spread widely from each of the search's usual starting structures that settled in PBEsol, whose conduction band lies too low. So four distorted starting structures were relaxed again at a k-point where that band lies 0.08 eV higher. None gave a settled structure with those electrons localised in the gap. A DX centre isn't ruled out.", "F₂ and O₂ are taken as no richer than at 1000 K and 1 bar, and all else is at 0 K. With the Fermi level less than 4.16 eV above the valence-band top its energy is below zero, so it would form until it had pushed the Fermi level back.", "At a charge of −1, where it isn't stable, the last carriers may be the band's own, which only so small a cell holds near the defect. Only the nearest neighbours are listed, so longer bonds may be left out. HSE06 often makes so wide a gap too narrow, by a few tenths of an eV or, in the widest, by over 2 eV, so levels may lie further from one edge or both than is given, and one just inside the true gap may be missed. The edges' error also passes into the formation energies of charged states, and of those with a shallow or localised carrier."], "on_the_method": {"known_error": "Twenty donors' levels were 0.15 eV from measured ones on average, but the seven deeper than 0.1 eV were 0.4 off and the worst 1.4; formation energies were 0.5 eV off for Schottky and Frenkel pairs, nearly all in halides, and a like calculation of neutral oxygen vacancies was 0.8 eV off."}}, "run_times": {"this_property": ["Our DFT code, r²SCAN single point (60 atoms, 16 k-points): 8 s on 16 vCPUs (AMD EPYC).", "Our DFT code, HSE06 single point with band energies (60 atoms, 12 k-points, bands at 3 k-points): 5.2 min on 32 vCPUs (Intel Xeon).", "Our DFT code, r²SCAN single point with band energies (60 atoms, 36 k-points, bands at 4 k-points): 39 s on 16 vCPUs (Intel Xeon).", "Our DFT code, r²SCAN DFPT Γ-point phonons, permittivity and Born charges with their ground state (60 atoms, 16 k-points, further k-points of its own for the field's response): 7.2 min on 16 vCPUs (Intel Xeon).", "pydefect, finite-size charge corrections, 13 runs: 2 to 4 s each on 4 vCPUs, summing to 35 s.", "Its runs, timed or not, include those on the perfect crystal, and any on an element, but not those behind its hull of competing phases."]}}